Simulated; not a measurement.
{"formula": "Ni2PdSn", "space_group": "Fm-3m", "property": "band gap", "method": {"name": "HSE06, without phonons or spin–orbit coupling", "program": "dft", "known_error": "In our tests HSE06 closed several narrow gaps, of up to 0.3 eV, and an optical one of 0.75 eV. A zero can also be false where the real crystal has a lower symmetry."}, "structure": {"cell": {"a": 6.036}, "sites": [["Ni", "8c", 0.25, 0.25, 0.25], ["Pd", "4a", 0, 0, 0], ["Sn", "4b", 0.5, 0.5, 0.5]], "relaxed_in": "r²SCAN", "starting_structure": "a calculated one from the Alexandria database"}, "values": {"band_gap_eV": 0.0, "band_gap_with_spin_orbit_eV": null}, "ground_state": {"method": "r²SCAN", "program": "dft", "energy_above_hull_meV_per_atom": 87, "band_gap_eV": 0.0, "band_gap_with_spin_orbit_eV": 0.0, "magnetic_order": "none"}, "notes_on_the_results": {"notes": ["HSE06 with spin–orbit coupling wasn't run, since so plain a metal would have no gap with it either."]}, "run_times": {"this_property": ["HSE06 single point with band energies (4 atoms, 7×7×7 k-mesh, bands at 3 k-points): 7 s on 16 vCPUs (AMD EPYC)."]}}